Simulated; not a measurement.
{"formula": "BaMoO4", "space_group": "I4_1/a", "property": "the optical frequencies, with the atoms that move in each", "method": {"name": "lattice dynamics at Γ, starting from the crystal as relaxed in MS2", "program": "VASP 6.6.1", "run_in": "MS2", "as_run": ["VASP calculated the vibrations at Γ from displacements in MS2, for the relaxed crystal."], "in_general": "The harmonic frequencies at the zone centre of the primitive cell are calculated in the ground state's own method and magnetic order, for a metal or an insulator. They leave out the longitudinal shift, anharmonicity and the rest of the zone, so they can't show that a crystal is stable. Against 15 or more crystals' measurements, r²SCAN's and HSE06's highest frequency was typically 2 or 3% off, more if soft. Our DFT code gives the force constants, or VASP the forces on displaced atoms, from which our own scripts take them. The scripts impose the crystal's symmetry and the acoustic sum rule, and find the modes."}, "notes": ["VASP calculated the vibrations at Γ from displacements in MS2, for the relaxed crystal."], "structure": {"origin_choice": 2, "cell": {"a": 5.609, "c": 12.753}, "sites": [["Ba", "4a", 0, 0.25, 0.125], ["Mo", "4b", 0, 0.25, 0.625], ["O", "16f", 0.1211, 0.0174, 0.7026]], "relaxed_in": "MS2", "starting_structure": "a measured one from the Crystallography Open Database"}, "values": {"lowest_optical_vibration_at_Γ_in_cm⁻¹": 75, "highest_vibration_at_Γ_without_the_longitudinal_shift_in_cm⁻¹": 901}, "notes_on_the_results": {"notes": ["Optical vibrations at Γ in cm⁻¹, each with the element that has the largest share of its kinetic energy: 75 (55% Mo), 78 (×2, 69% Ba), 98 (×2, 62% O), 107 (×2, 40% Mo), 122 (53% Ba), 129 (77% Ba), 138 (×2, 56% O), 146 (100% O), 190 (×2, 84% O), 198 (100% O), 279 (86% O), 314 (×2, 82% O), 316 (100% O), 319 (100% O), 344 (92% O), 355 (×2, 88% O), 366 (97% O), 369 (100% O), 794 (×2, 78% O), 798 (81% O), 809 (×2, 78% O), 836 (78% O), 899 (100% O), 901 (100% O). In a polar crystal these are the transverse frequencies.", "Each element's frequency in cm⁻¹, if one of its atoms moved in every primitive cell, all in step, with the other atoms held, as a root mean square over sites and directions: Ba 97, Mo 403 and O 495. The root mean square of all the frequencies at Γ, with the three acoustic ones as zero, is 438 cm⁻¹."]}, "run_times": {"this_calculation": ["VASP, MS2 forces in one displaced cell for Γ phonons, 10 runs (12 atoms, 4×4×4 k-mesh): 1.7 to 4.7 min each on 16 vCPUs, summing to 30 min."]}}